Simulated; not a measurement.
{"material": "C2/m NbTe₂(20-1) on I4/mcm CuAl₂(211)", "family": "joints between two conductors", "design": {"substrate": "CuAl2", "film": "NbTe2", "fit": 1}, "method": "One abrupt interface between two stoichiometric slabs in vacuum, at 0 K, with the film strained to the substrate. Indices are on the axes of each space group's standard setting. Each crystal was relaxed beforehand in r²SCAN+rVV10 in VASP. The learned potential PET-MAD ranked its faces and endings, and with D3 chose the arrangement, and but for magnetic metals and some other magnets set the film's thinning and inner displacements and each slab's far face, which DFT holds as they are. r²SCAN+rVV10 in our DFT code (PAW, 480 eV, dipole correction) relaxed up to 6 Å on each side of the interface, and the same atoms of each slab alone, for up to three pairs of endings. The values are those of the pair with the highest work of separation less the cost of its two cuts, which is the potential's less what the bare slabs gain in DFT.", "check_against_measurements": {"summary": "The works were compared with published values for 30 pairs. The 6 pairs of solid elements, whose values rest on estimated surface energies, were 0.27 J/m² off (root mean square), but the 24 of a metal on a carbide, nitride or boride, mostly measured as liquid drops and then raised by 28% (the median by which the solid metals' calculated surface energies exceed their liquids' measured surface tensions), were 1.3 J/m² too high on average, and their differences hardly beat predicting none (1.15 against 1.26 J/m²). The work functions of 41 faces, nearly all of elements, were 0.31 eV off, and 0.11 eV too low on average. Works between other compounds, and the distance, are unchecked. About a fifth of the library was added after this comparison: most of its magnets, ordered alloys and semimetals, every crystal of over 24 atoms, and those with Pr, Nd or a noble gas.", "properties": {"work of separation": {"bar": "missed, with an error in a change of 1.18 J/m², against a bar of 0.45 and 1.44 for predicting no change", "least_change_taken_as_resolved": "1.45 J/m²"}, "contact potential": {"bar": "missed, with an error in a change of 0.41 eV, against a bar of 0.30 and 0.82 for predicting no change", "least_change_taken_as_resolved": "0.45 eV"}}}, "warnings": ["Nothing tests how far the two crystals would react in time, or whether this interface could be grown. Other faces, endings or oxygen contents can give very different values."], "substrate": {"formula": "CuAl2", "space_group": "I4/mcm", "lattice_lengths_A": [5.99, 5.99, 4.791], "face": "(211)", "cells_in_the_ending": 1, "outer_planes_before_relaxing": "CuAl, Al₂ at 0.6 Å, CuAl at 1.1 Å, CuAl at 2.4 Å", "on_the_relaxed_bare_face": "each element's outermost atom lies at a depth of 0.0 Å for Cu and 0.4 Å for Al", "bare_work_function_eV": 4.23}, "film": {"formula": "NbTe2", "space_group": "C2/m", "lattice_lengths_A": [14.805, 3.678, 9.427], "face": "(20-1)", "cells_in_the_ending": 1, "outer_planes_before_relaxing": "Te₂, Te at 0.6 Å, Nb₃ at 2.0 Å", "on_the_relaxed_bare_face": "each element's outermost atom lies at a depth of 0.0 Å for Te and 1.9 Å for Nb", "note": "The lattice lengths are the unstrained crystal's, and the bare levels the strained film's.", "bare_work_function_eV": 5.05}, "fit": "2 cells of NbTe₂(20-1) on 2 of CuAl₂(211), with [010] along [01-1], in 73.5 Å² and 96 atoms; the film is strained by +4.5% and −1.8% in the plane and −1.3% along its normal", "values": {"work_of_separation_J_per_m2": 0.93, "shortest_distance_across_A": 2.57, "contact_potential_eV": 0.81}, "standard_errors": {}, "definitions": {"work_of_separation_J_per_m2": "The energy to part the interface into two relaxed slabs, with the film still strained.", "shortest_distance_across_A": "The shortest distance between an atom of the substrate and one of the film.", "contact_potential_eV": "The film's work function less the substrate's, on the bare faces that join."}, "search": ["the learned potential PET-MAD, with D3's dispersion, relaxed 32 placings, and has a work of separation of 1.07 J/m² for this one", "CuAl₂ ends, before relaxing and in one cell of its face, in CuAl, Al₂ at 0.6 Å, CuAl at 1.1 Å, CuAl at 2.4 Å", "NbTe₂ ends, before relaxing and in one cell of its face, in Te₂, Te at 0.6 Å, Nb₃ at 2.0 Å"], "other_endings": [], "bonding": "shortest distance across 2.57 Å (Te–Cu, the film's atom first); contacts within 1.17 times their covalent radii and 0.7 Å of both atoms' shortest: Te–Cu 2.7 per nm² at 2.57–2.61 Å, Te–Al 5.4 per nm² at 2.69–2.95 Å", "structure": {"cell_A": [[-1.328, 7.555, 0.0], [-9.732, 0.0, 0.0], [0.0, 0.0, 38.4]], "symbols": "Cu Al Al Al Al Cu Cu Al Al Al Al Cu Cu Al Al Al Al Cu Cu Al Al Al Al Cu Cu Al Al Al Al Cu Cu Al Al Al Al Cu Cu Al Al Al Al Cu Cu Al Al Al Al Cu Cu Al Al Al Al Cu Cu Al Al Al Al Cu Te Te Te Nb Nb Nb Te Te Te Te Te Te Nb Nb Nb Te Te Te Te Te Te Nb Nb Nb Te Te Te Te Te Te Nb Nb Nb Te Te Te", "substrate_atoms": 60, "positions_from_the_learned_potential_A": [[-2.94, 7.14, 7.68], [-4.05, 3.02, 8.05], [-1.9, 5.01, 8.24], [-4.08, 0.11, 8.13], [-1.64, 1.86, 8.45], [-4.33, 5.42, 8.68], [-0.67, 3.69, 9.95], [-3.15, 7.13, 10.17], [-4.32, 1.49, 10.47], [-3.12, 4.08, 10.59], [-5.64, 6.04, 10.85], [-1.88, 1.94, 11.08], [-3.08, 0.22, 12.26], [-0.66, 3.68, 12.48], [-3.17, 5.61, 12.77], [-0.66, 0.65, 12.88], [-3.18, 2.56, 13.19], [-5.63, 6.04, 13.4], [-1.95, 4.31, 14.53], [-3.09, 0.23, 14.82], [-0.69, 2.16, 15.08], [-4.37, 4.73, 15.17], [-2.02, 6.71, 15.46], [-3.14, 2.57, 15.76], [-4.39, 0.86, 16.99], [-1.95, 4.38, 17.01], [-4.5, 6.24, 17.4], [-1.9, 1.24, 17.49], [-4.54, 3.29, 17.67], [-2.06, 6.62, 17.9], [-7.81, 7.14, 7.68], [-8.92, 3.02, 8.05], [-6.76, 5.01, 8.24], [-8.95, 0.11, 8.13], [-6.51, 1.86, 8.45], [-9.19, 5.42, 8.68], [-5.54, 3.69, 9.95], [-8.02, 7.13, 10.17], [-9.19, 1.49, 10.47], [-7.99, 4.08, 10.59], [-10.51, 6.04, 10.85], [-6.74, 1.94, 11.08], [-7.95, 0.22, 12.26], [-5.52, 3.68, 12.48], [-8.04, 5.61, 12.77], [-5.53, 0.65, 12.88], [-8.03, 2.57, 13.2], [-10.48, 6.05, 13.38], [-6.8, 4.3, 14.58], [-7.91, 0.23, 14.8], [-5.57, 2.13, 15.12], [-9.24, 4.69, 15.1], [-6.9, 6.67, 15.54], [-7.97, 2.56, 15.78], [-9.19, 0.88, 16.95], [-6.91, 4.4, 17.15], [-9.27, 6.26, 17.29], [-6.72, 1.42, 17.81], [-9.4, 3.27, 17.69], [-6.96, 6.64, 18.08], [-1.7, 4.96, 30.72], [-8.75, 7.46, 30.67], [-5.21, 6.21, 30.18], [-2.64, 6.74, 28.84], [-9.37, 5.4, 28.78], [-5.7, 0.27, 28.67], [-3.14, 0.8, 27.38], [-10.6, 7.12, 26.89], [-7.33, 5.82, 26.81], [-4.98, 6.29, 24.1], [-1.67, 5.05, 24.08], [-7.13, 0.01, 23.65], [-4.64, 0.39, 22.17], [-2.38, 3.24, 22.08], [-9.65, 5.54, 22.11], [-7.15, 5.97, 20.58], [-2.81, 0.99, 20.34], [-10.67, 7.1, 20.17], [-1.03, 1.18, 30.72], [-8.09, 3.68, 30.67], [-4.54, 2.43, 30.18], [-1.98, 2.96, 28.84], [-8.7, 1.62, 28.78], [-6.36, 4.05, 28.67], [-3.81, 4.57, 27.38], [-9.94, 3.34, 26.89], [-6.66, 2.04, 26.81], [-4.39, 2.56, 23.93], [-1.12, 1.26, 23.91], [-7.87, 3.75, 23.48], [-5.36, 4.43, 22.12], [-2.97, 6.57, 22.1], [-8.94, 1.41, 22.1], [-6.47, 2.09, 20.67], [-3.67, 4.63, 20.05], [-9.85, 3.4, 20.38]], "relaxed_positions_A": [[-2.94, 7.14, 7.68], [-4.05, 3.02, 8.05], [-1.9, 5.01, 8.24], [-4.08, 0.11, 8.13], [-1.64, 1.86, 8.45], [-4.33, 5.42, 8.68], [-0.67, 3.69, 9.95], [-3.15, 7.13, 10.17], [-4.32, 1.49, 10.47], [-3.12, 4.08, 10.59], [-5.64, 6.04, 10.85], [-1.88, 1.94, 11.08], [-3.08, 0.22, 12.26], [-0.66, 3.68, 12.48], [-3.17, 5.61, 12.77], [-0.66, 0.65, 12.88], [-3.17, 2.57, 13.18], [-5.63, 6.04, 13.4], [-1.95, 4.32, 14.53], [-3.1, 0.24, 14.83], [-0.69, 2.19, 15.09], [-4.35, 4.75, 15.17], [-2.03, 6.74, 15.48], [-3.13, 2.6, 15.78], [-4.39, 0.9, 16.98], [-1.98, 4.45, 16.99], [-4.47, 6.3, 17.38], [-1.91, 1.28, 17.52], [-4.53, 3.34, 17.7], [-2.02, 6.68, 17.94], [-7.81, 7.14, 7.68], [-8.92, 3.02, 8.05], [-6.76, 5.01, 8.24], [-8.95, 0.11, 8.13], [-6.51, 1.86, 8.45], [-9.19, 5.42, 8.68], [-5.54, 3.69, 9.95], [-8.02, 7.13, 10.17], [-9.19, 1.49, 10.47], [-7.99, 4.08, 10.59], [-10.51, 6.04, 10.85], [-6.74, 1.94, 11.08], [-7.95, 0.22, 12.26], [-5.52, 3.68, 12.48], [-8.04, 5.61, 12.77], [-5.53, 0.65, 12.88], [-8.01, 2.59, 13.19], [-10.49, 6.05, 13.37], [-6.79, 4.33, 14.6], [-7.92, 0.24, 14.8], [-5.56, 2.16, 15.12], [-9.23, 4.73, 15.12], [-6.91, 6.71, 15.59], [-7.94, 2.6, 15.8], [-9.19, 0.94, 16.92], [-6.89, 4.44, 17.15], [-9.24, 6.35, 17.3], [-6.7, 1.45, 17.79], [-9.41, 3.34, 17.64], [-6.94, 6.67, 18.17], [-1.77, 4.97, 30.68], [-8.82, 7.47, 30.63], [-5.28, 6.22, 30.13], [-2.71, 6.75, 28.8], [-9.44, 5.41, 28.74], [-5.77, 0.28, 28.63], [-3.22, 0.81, 27.34], [-10.68, 7.13, 26.85], [-7.4, 5.83, 26.77], [-5.0, 6.32, 24.05], [-1.67, 5.08, 24.11], [-7.14, 0.06, 23.58], [-4.59, 0.59, 22.21], [-2.3, 3.22, 22.11], [-9.66, 5.47, 22.11], [-7.1, 6.0, 20.69], [-2.77, 1.02, 20.32], [-10.6, 7.14, 20.18], [-1.11, 1.19, 30.68], [-8.16, 3.69, 30.63], [-4.62, 2.45, 30.13], [-2.05, 2.97, 28.8], [-8.78, 1.63, 28.74], [-6.43, 4.06, 28.63], [-3.88, 4.58, 27.34], [-10.01, 3.35, 26.85], [-6.74, 2.06, 26.77], [-4.32, 2.6, 24.08], [-1.09, 1.26, 23.94], [-7.83, 3.79, 23.54], [-5.29, 4.33, 22.19], [-2.9, 6.62, 22.1], [-8.98, 1.55, 22.07], [-6.47, 2.12, 20.65], [-3.63, 4.65, 20.09], [-9.84, 3.45, 20.29]], "largest_force_eV_per_A": 0.058}, "run_times": ["structure search with the learned potential PET-MAD and D3 (96 atoms): 193 s on 16 vCPUs (AMD EPYC).", "r²SCAN+rVV10 relaxation of a slab in our DFT code, 3 runs (36 to 96 atoms): 39 to 403 s each on 16 vCPUs (Intel Xeon).", "r²SCAN+rVV10 single point of a slab in our DFT code, 3 runs (36 to 96 atoms): 55 to 198 s each on 16 vCPUs (Intel Xeon)."]}